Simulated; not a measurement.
{"material": "amorphous SiO₂/largely crystalline HfO₂ with an oxide layer of Te", "family": "dipole layers between amorphous silica and largely crystalline hafnia", "design": {"dopant": "Te", "codopant": null, "share": 50}, "added_cations_1e14_per_cm2": {"Te": 7.26}, "method": "Learned potentials made this structure. NEP89 quenched the two films, and PET-MAD relaxed them, and then, with every mass set to 25 u, melted the middle of the stack at 5000 K, held it at 3200 K for 4.5 ps, cooled it to 1400 K in 9 ps and then to 100 K, and relaxed it. r²SCAN at 500 eV (PAW, Γ point, dipole correction) then relaxed it for up to 12 steps, towards 0.12 eV/Å. Atoms tagged 0 stayed where the potentials put them, and those tagged 2 moved as one body. The undoped stacks' and crystalline oxides' values were calculated beforehand in the DFT code, with the same PAW files. A threshold shift is the vacuum step of a blank, which is the same stack with a layer of HfO₂, less this stack's.", "check_against_measurements": "This method missed its check: for six elements, differences between mean shifts were 0.32 V off, where 0.25 was allowed and predicting no change gives 0.44. That supports a large change's direction, and not its size. The other quantities are unchecked. No measured shift was compared for Te.", "limits": "There is no silicon channel, gate metal or fixed charge, and the layer was put at the interface by hand. The potentials have no explicit long-range electrostatics. PET-MAD's energies favour large dipoles more than r²SCAN's do, so it probably exaggerates differences between layers. The slab's free faces can set its gap. The melt's height is fixed by an assumed volume for each oxide, which the added thickness mostly repeats.", "note": "This is one small glass. Its step scatters from glass to glass by 0.6 to 1.2 V, depending on the layer, so only the mean of many is a prediction. A state's shares are as the DFT code divides it among the atoms, and another division would give other shares.", "zero_of_the_shifts": "The blank only adds HfO₂ to HfO₂, which should shift nothing, yet its vacuum step lies 0.26 ± 0.05 V from that of the stack with no layer, for an unknown cause. So the zero of these shifts is unsure by about that much, and those from the blank were mostly more negative than the measured ones.", "threshold_shift_of_all_cells_V": {"mean": -0.907, "standard_error": 0.072, "cells": 128, "mean_from_the_stack_with_no_layer": -0.642}, "r2SCAN": {"vacuum_step_hafnia_less_silica_eV": -0.823, "slab_gap_eV": 2.809, "highest_filled_state_shares": {"O": 0.9, "Si": 0.0, "Hf": 0.04, "Te": 0.05}, "lowest_empty_state_shares": {"O": 0.41, "Si": 0.02, "Hf": 0.02, "Te": 0.55}, "threshold_shift_V": -1.105, "largest_force_left_eV_per_angstrom": 0.064, "dopants": {"Te": {"effective_coordination_number": 3.53, "oxygen_bond_angstrom": 1.954, "share_of_its_oxygens_on_Si": 0.21, "share_of_its_oxygens_on_Hf": 0.71}}, "Si_O_Si_bridges": 42, "oxygens_on_one_Si": 12, "O_O_bonds": 0}, "structure_from_the_learned_potentials": {"cell_angstrom": [10.5, 10.5, 30.0], "elements": "O O O O Si O O Si Si Si O O Si O O O O Si Si O O O O O Si Si O Si O O O O O Si Si Si O Si Si Si Si O O O O O O Si O O O O O O O O O O Si Si Si O O Si O O Si O O O Si O O O O O Hf O O Hf O O O O Hf O O O O O O O Hf O Hf O Hf O O Hf O O Hf Hf Hf Hf O Hf Hf O O Hf O O Hf O O O O O O Hf Hf O Hf O O O O O Hf Hf Hf O O Hf O Hf O O Hf O O O O O O O O O O O O Te Te Te O Te O O O O Te Te Te Te O O", "tags": "101101000001100010010001011001010111111110001101100101011110111010010001211112222122122111112211122211121112211212122121211121121212222212211222111111111111111111111111", "positions_angstrom": [[2.705, 4.734, 16.646], [8.428, 9.501, 7.351], [1.185, 2.716, 9.567], [10.089, 7.154, 15.686], [6.46, 1.243, 5.874], [8.177, 5.168, 15.286], [7.334, 5.438, 5.591], [0.918, 10.482, 6.388], [5.293, 10.36, 8.119], [8.407, 6.592, 6.05], [3.147, 2.494, 5.957], [4.092, 7.313, 17.459], [4.698, 9.492, 11.081], [2.041, 4.934, 5.928], [6.105, 4.55, 7.841], [6.341, 0.931, 7.467], [5.103, 10.314, 9.734], [0.314, 2.493, 8.201], [7.405, 8.448, 8.046], [1.593, 10.408, 10.015], [0.814, 1.424, 7.111], [8.409, 8.034, 5.219], [5.873, 8.886, 7.658], [4.663, 5.514, 9.668], [0.693, 5.272, 6.795], [5.773, 0.748, 13.053], [5.294, 1.819, 11.936], [3.574, 0.929, 6.003], [9.287, 2.164, 8.594], [5.079, 2.666, 9.51], [3.861, 0.274, 7.478], [3.061, 9.598, 19.107], [2.281, 0.068, 5.49], [0.479, 9.617, 9.159], [9.756, 5.603, 15.574], [10.226, 4.876, 12.846], [6.498, 3.991, 11.063], [0.852, 6.575, 9.566], [8.956, 1.318, 9.933], [6.071, 5.187, 12.11], [1.844, 0.024, 11.624], [7.872, 6.982, 7.542], [10.147, 10.115, 5.44], [5.003, 0.852, 5.204], [5.47, 9.675, 19.054], [0.454, 8.135, 9.771], [0.218, 3.897, 7.46], [6.132, 2.447, 10.718], [1.778, 1.629, 11.945], [9.927, 5.966, 6.024], [1.153, 6.205, 8.023], [3.351, 10.005, 11.833], [7.592, 0.254, 5.214], [0.754, 9.739, 12.54], [3.555, 4.084, 7.968], [7.394, 1.501, 10.317], [9.843, 5.988, 10.014], [4.387, 7.964, 10.653], [0.772, 2.63, 11.144], [6.264, 4.364, 6.209], [3.865, 6.429, 10.714], [9.563, 10.332, 9.591], [9.996, 6.448, 12.543], [4.898, 4.13, 8.882], [9.805, 1.924, 11.174], [6.743, 2.852, 5.76], [3.355, 4.049, 6.342], [0.81, 4.051, 11.923], [0.94, 9.397, 7.592], [4.732, 4.597, 5.654], [8.635, 9.6, 5.742], [7.595, 8.258, 9.654], [4.564, 9.518, 22.98], [5.037, 5.981, 19.625], [3.219, 4.337, 21.176], [2.535, 5.389, 19.065], [7.673, 3.447, 14.154], [7.333, 0.771, 24.74], [2.035, 9.516, 22.774], [0.793, 2.518, 24.362], [7.333, 7.774, 24.752], [8.287, 4.354, 21.188], [7.333, 4.267, 24.746], [4.89, 4.272, 24.789], [1.018, 4.021, 18.084], [4.89, 7.766, 24.791], [4.569, 2.52, 22.975], [0.441, 9.624, 18.949], [5.847, 1.056, 20.588], [8.285, 9.496, 19.326], [0.504, 0.665, 20.951], [7.125, 1.372, 13.701], [6.038, 2.518, 24.369], [9.812, 9.517, 22.983], [4.391, 7.903, 19.436], [1.058, 2.53, 16.671], [7.288, 2.686, 20.657], [4.891, 0.77, 24.791], [7.284, 6.027, 22.791], [6.037, 9.518, 24.372], [9.83, 4.714, 16.975], [0.515, 7.73, 20.687], [9.657, 0.565, 19.209], [0.788, 6.018, 24.365], [1.344, 2.486, 20.787], [1.624, 9.501, 20.579], [10.426, 2.598, 19.19], [3.45, 7.768, 23.26], [6.033, 6.019, 24.372], [4.049, 0.82, 16.959], [8.377, 0.903, 21.028], [8.697, 7.77, 23.273], [4.603, 0.689, 14.196], [7.283, 9.52, 22.787], [6.9, 5.908, 20.68], [4.567, 6.02, 22.972], [10.145, 4.272, 24.793], [8.852, 4.063, 12.716], [2.086, 7.771, 24.738], [1.174, 0.082, 15.225], [9.813, 6.022, 22.979], [7.634, 4.386, 17.349], [6.914, 9.754, 20.635], [3.133, 0.742, 21.035], [3.453, 4.269, 23.257], [3.085, 7.736, 20.991], [2.43, 2.825, 19.136], [2.04, 2.521, 22.774], [0.626, 4.246, 21.264], [2.086, 4.265, 24.731], [1.535, 5.892, 20.766], [3.455, 0.768, 23.257], [8.701, 4.27, 23.272], [10.146, 0.77, 24.791], [9.816, 2.522, 22.979], [0.792, 9.516, 24.364], [7.466, 3.013, 18.718], [8.703, 0.77, 23.269], [2.086, 0.766, 24.728], [0.1, 5.733, 19.21], [8.152, 0.749, 15.689], [2.037, 6.025, 22.778], [10.144, 7.766, 24.796], [7.288, 2.524, 22.785], [5.839, 9.802, 12.239], [5.667, 4.912, 16.996], [6.128, 4.501, 13.562], [8.509, 7.336, 20.985], [7.167, 6.372, 11.74], [2.236, 6.338, 10.454], [9.107, 9.694, 14.559], [7.81, 5.954, 18.815], [5.792, 4.048, 20.814], [4.166, 4.241, 19.514], [0.3, 8.99, 14.414], [4.161, 5.836, 16.246], [0.195, 4.822, 14.431], [9.512, 7.366, 19.313], [5.999, 7.9, 20.739], [4.533, 5.804, 12.081], [7.451, 2.714, 16.035], [9.12, 0.71, 17.301], [8.741, 7.298, 11.104], [4.23, 0.711, 19.311], [0.951, 2.024, 14.914], [4.618, 10.055, 15.771], [9.58, 2.011, 14.644], [6.478, 10.145, 16.016]]}, "structure_after_r2SCAN": {"cell_angstrom": [10.5, 10.5, 30.0], "elements": "O O O O Si O O Si Si Si O O Si O O O O Si Si O O O O O Si Si O Si O O O O O Si Si Si O Si Si Si Si O O O O O O Si O O O O O O O O O O Si Si Si O O Si O O Si O O O Si O O O O O Hf O O Hf O O O O Hf O O O O O O O Hf O Hf O Hf O O Hf O O Hf Hf Hf Hf O Hf Hf O O Hf O O Hf O O O O O O Hf Hf O Hf O O O O O Hf Hf Hf O O Hf O Hf O O Hf O O O O O O O O O O O O Te Te Te O Te O O O O Te Te Te Te O O", "tags": "101101000001100010010001011001010111111110001101100101011110111010010001211112222122122111112211122211121112211212122121211121121212222212211222111111111111111111111111", "positions_angstrom": [[3.292, 4.456, 16.681], [8.428, 9.501, 7.351], [1.232, 2.661, 9.533], [10.496, 7.0, 15.721], [6.46, 1.243, 5.874], [8.584, 4.995, 15.369], [7.334, 5.438, 5.591], [0.918, 10.482, 6.388], [5.293, 10.36, 8.119], [8.407, 6.592, 6.05], [3.147, 2.494, 5.957], [4.675, 7.024, 17.515], [4.848, 9.479, 11.098], [2.041, 4.934, 5.928], [6.105, 4.55, 7.841], [6.341, 0.931, 7.467], [5.156, 10.309, 9.731], [0.314, 2.493, 8.201], [7.405, 8.448, 8.046], [1.738, 10.331, 9.991], [0.814, 1.424, 7.111], [8.409, 8.034, 5.219], [5.873, 8.886, 7.658], [4.703, 5.499, 9.688], [0.693, 5.272, 6.795], [6.046, 0.698, 13.061], [5.446, 1.797, 12.017], [3.574, 0.929, 6.003], [9.287, 2.164, 8.594], [5.119, 2.703, 9.582], [3.861, 0.274, 7.478], [3.659, 9.274, 19.206], [2.281, 0.068, 5.49], [0.554, 9.602, 9.174], [10.172, 5.45, 15.611], [10.438, 4.849, 12.838], [6.629, 3.969, 11.126], [0.925, 6.56, 9.585], [9.008, 1.311, 9.942], [6.221, 5.16, 12.175], [2.002, -0.03, 11.594], [7.872, 6.982, 7.542], [10.147, 10.115, 5.44], [5.003, 0.852, 5.204], [6.056, 9.35, 19.119], [0.511, 8.116, 9.777], [0.218, 3.897, 7.46], [6.209, 2.449, 10.759], [1.858, 1.57, 11.903], [9.927, 5.966, 6.024], [1.153, 6.205, 8.023], [3.523, 10.028, 11.857], [7.592, 0.254, 5.214], [0.96, 9.614, 12.496], [3.555, 4.084, 7.968], [7.445, 1.481, 10.321], [9.914, 5.966, 10.026], [4.504, 7.942, 10.717], [0.854, 2.586, 11.121], [6.264, 4.364, 6.209], [3.964, 6.413, 10.768], [9.659, 10.34, 9.607], [10.154, 6.422, 12.534], [4.898, 4.13, 8.882], [9.871, 1.924, 11.17], [6.743, 2.852, 5.76], [3.355, 4.049, 6.342], [0.962, 4.031, 11.839], [0.94, 9.397, 7.592], [4.732, 4.597, 5.654], [8.635, 9.6, 5.742], [7.65, 8.249, 9.656], [5.121, 9.19, 23.03], [5.581, 5.655, 19.699], [3.77, 4.003, 21.214], [3.083, 5.098, 19.114], [7.91, 3.381, 14.186], [7.89, 0.443, 24.789], [2.592, 9.188, 22.823], [1.35, 2.19, 24.412], [7.889, 7.446, 24.801], [8.833, 4.021, 21.233], [7.889, 3.939, 24.795], [5.446, 3.944, 24.838], [1.532, 3.732, 18.136], [5.446, 7.438, 24.84], [5.125, 2.192, 23.024], [1.053, 9.39, 18.938], [6.39, 0.702, 20.681], [8.875, 9.174, 19.364], [1.037, 0.347, 21.0], [7.424, 1.327, 13.649], [6.595, 2.191, 24.418], [10.368, 9.189, 23.032], [4.957, 7.587, 19.506], [1.483, 2.308, 16.656], [7.839, 2.362, 20.703], [5.448, 0.442, 24.84], [7.841, 5.699, 22.84], [6.593, 9.19, 24.421], [10.337, 4.514, 16.976], [1.054, 7.432, 20.684], [10.214, 0.258, 19.202], [1.344, 5.691, 24.414], [1.893, 2.17, 20.838], [2.165, 9.202, 20.607], [10.963, 2.3, 19.219], [4.006, 7.44, 23.309], [6.589, 5.691, 24.421], [4.556, 0.466, 17.022], [8.929, 0.584, 21.061], [9.254, 7.442, 23.323], [4.97, 0.524, 14.279], [7.839, 9.192, 22.836], [7.437, 5.57, 20.754], [5.124, 5.692, 23.021], [10.702, 3.944, 24.842], [9.069, 4.015, 12.768], [2.643, 7.444, 24.787], [1.596, -0.096, 15.156], [10.37, 5.694, 23.028], [8.162, 4.112, 17.421], [7.502, 9.417, 20.684], [3.681, 0.454, 21.069], [4.01, 3.942, 23.306], [3.629, 7.393, 21.044], [2.944, 2.552, 19.169], [2.596, 2.193, 22.823], [1.189, 3.927, 21.317], [2.643, 3.937, 24.78], [2.082, 5.585, 20.823], [4.011, 0.441, 23.306], [9.257, 3.942, 23.321], [10.703, 0.442, 24.841], [10.372, 2.194, 23.028], [1.348, 9.188, 24.413], [7.995, 2.703, 18.757], [9.26, 0.442, 23.318], [2.643, 0.438, 24.777], [0.613, 5.38, 19.29], [8.646, 0.592, 15.68], [2.593, 5.697, 22.828], [10.7, 7.439, 24.845], [7.845, 2.196, 22.834], [6.051, 9.782, 12.184], [6.202, 4.64, 17.041], [6.366, 4.503, 13.642], [9.069, 7.008, 21.016], [7.3, 6.346, 11.762], [2.326, 6.352, 10.468], [9.512, 9.513, 14.531], [8.353, 5.642, 18.89], [6.328, 3.707, 20.866], [4.7, 3.93, 19.549], [0.694, 8.831, 14.355], [4.722, 5.571, 16.287], [0.539, 4.749, 14.365], [10.047, 7.02, 19.34], [6.562, 7.57, 20.812], [4.673, 5.764, 12.117], [7.931, 2.519, 16.035], [9.599, 0.446, 17.29], [8.847, 7.276, 11.116], [4.825, 0.388, 19.391], [1.398, 1.846, 14.895], [5.124, 9.795, 15.768], [10.045, 1.844, 14.611], [6.97, 9.97, 15.943]]}, "run_times": ["melt and quench of 2 cells with the learned potential PET-MAD, 64 runs (168 atoms): 2,813 to 6,024 s each on 4 vCPUs (AMD EPYC, Intel Xeon).", "r²SCAN relaxation, 128 runs (168 atoms): 122 to 810 s each on 16 vCPUs (AMD EPYC, Intel Xeon).", "HSE06 single point, 4 runs (168 atoms): 427 to 714 s each on 16 vCPUs (AMD EPYC, Intel Xeon)."]}